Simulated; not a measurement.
{"formula": "Ag3SCl", "space_group": "P2_1", "property": "electric field gradients and quadrupole couplings", "method": {"name": "r²SCAN", "program": "dft", "known_error": "In our tests on 74 crystals, 83 quadrupole couplings of various elements lay typically 10% from the measured ones, and within 25% four times in five, though small ones can be far off."}, "notes": ["The gradients are for atoms at rest. Vzz is the tensor's principal value of largest size. A coupling is the size of eQVzz/h, for the isotope's tabulated quadrupole moment Q (Stone, IAEA, INDC(NDS)-0833, 2021). A site's number counts its element's sites in the structure's order.", "The remaining notes are on the crystal's structure and ground state.", "r²SCAN puts Cu's and Ag's filled d levels too high, so such a compound's gap is typically 0.6 to 1.1 eV too narrow, and can close."], "values": {"sites": {"Ag1": {"Vzz_1e21_V_per_m2": 12.6, "asymmetry": 0.38}, "Ag2": {"Vzz_1e21_V_per_m2": -12.4, "asymmetry": 0.16}, "Ag3": {"Vzz_1e21_V_per_m2": -8.94, "asymmetry": 0.67}, "S": {"Vzz_1e21_V_per_m2": 3.4, "asymmetry": 0.54, "isotope": "33S", "quadrupole_coupling_size_MHz": 5.71, "highest_NQR_line_MHz": 2.99}, "Cl": {"Vzz_1e21_V_per_m2": 5.91, "asymmetry": 0.65, "Vzz_axis": "towards a neighbouring Ag", "isotope": "35Cl", "quadrupole_coupling_size_MHz": 11.7, "highest_NQR_line_MHz": 6.23}}}, "structure": {"cell": {"a": 4.382, "b": 4.826, "c": 10.259, "beta": 90.15}, "sites": [["Ag", "2a", 0.137, 0, 0.4487], ["Ag", "2a", 0.1808, 0.7009, 0.866], ["Ag", "2a", 0.3426, 0.1972, 0.7121], ["S", "2a", 0.3484, 0.6981, 0.6371], ["Cl", "2a", 0.1992, 0.6959, 0.1092]], "relaxed_in": "r²SCAN", "starting_structure": "a calculated one from the Alexandria database"}, "ground_state": {"method": "r²SCAN", "program": "dft", "energy_above_hull_meV_per_atom": 15, "magnetic_order": "none"}, "notes_on_the_results": {"notes": ["By Löwdin's projections, Cl's p orbital along the axis of Vzz holds 1.82 electrons, and the two across it 1.90 each on average. These counts move charge from anions to cations, so they compare only between sites with like neighbours, and to about 0.03 electron. In our tests an imbalance of under 0.2 electron followed the gradient poorly."]}, "run_times": {"this_property": ["r²SCAN single point with electric field gradients (10 atoms, 168 k-points): 31 s on 4 vCPUs (Intel Xeon).", "r²SCAN single point (10 atoms, 168 k-points): 52 s on 4 vCPUs (Intel Xeon).", "Together these used 5.5 vCPU-minutes."]}}